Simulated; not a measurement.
{"formula": "AuIBr3", "space_group": "P1", "property": "electric field gradients and quadrupole couplings", "method": {"name": "r²SCAN+rVV10", "program": "dft", "known_error": "These runs use's own PAW data, which differ from the ground state's."}, "notes": ["The gradients are for atoms at rest. Vzz is the tensor's principal value of largest size. A coupling is the size of eQVzz/h, for the isotope's tabulated quadrupole moment Q (Stone, IAEA, INDC(NDS)-0833, 2021). A site's number counts its element's sites in the structure's order.", "Spin–orbit coupling is left out, which can move the gradients at and beside Au and I. In our tests it moved some heavy elements' by next to nothing, and Bi's in Bi₂Se₃ by over half."], "caution": "Some of these results are doubtful; see the notes after them.", "structure": {"cell": {"a": 4.217, "b": 6.446, "c": 12.428, "alpha": 84.07, "beta": 76.75, "gamma": 84.56}, "sites": [["Au", "1a", 0, 0, 0], ["Au", "1a", 0.4016, 0.7042, 0.5089], ["I", "1a", -0.2325, 0.1948, 0.1771], ["I", "1a", 1.0894, 0.9567, 0.6599], ["Br", "1a", -0.2797, 0.2549, 0.8866], ["Br", "1a", 0.684, 0.5453, 0.339], ["Br", "1a", 0.1024, 0.0104, 0.4263], ["Br", "1a", 0.6567, 0.4463, 0.6246], ["Br", "1a", 1.2261, -0.2397, 0.8451], ["Br", "1a", 1.3004, 0.7288, 0.0973]], "relaxed_in": "r²SCAN+rVV10", "starting_structure": "a calculated one from the Alexandria database"}, "values": {"sites": {"Au1": {"Vzz_1e21_V_per_m2": 11.9, "asymmetry": 0.69, "Vzz_axis": "along its bonds to Br and I", "isotope": "197Au", "quadrupole_coupling_size_MHz": 157, "highest_NQR_line_MHz": 84.7}, "Au2": {"Vzz_1e21_V_per_m2": -4.56, "asymmetry": 0.5, "Vzz_axis": "towards a neighbouring Br", "isotope": "197Au", "quadrupole_coupling_size_MHz": 60.3, "highest_NQR_line_MHz": 31.4}, "I1": {"Vzz_1e21_V_per_m2": 116, "asymmetry": 0.11, "isotope": "127I", "quadrupole_coupling_size_MHz": 1926, "highest_NQR_line_MHz": 576}, "I2": {"Vzz_1e21_V_per_m2": 119, "asymmetry": 0.94, "isotope": "127I", "quadrupole_coupling_size_MHz": 1986, "highest_NQR_line_MHz": 530}, "Br1": {"Vzz_1e21_V_per_m2": 53.2, "asymmetry": 0.13, "isotope": "79Br", "quadrupole_coupling_size_MHz": 397, "highest_NQR_line_MHz": 199}, "Br2": {"Vzz_1e21_V_per_m2": 67.9, "asymmetry": 0.18, "isotope": "79Br", "quadrupole_coupling_size_MHz": 506, "highest_NQR_line_MHz": 255}, "Br3": {"Vzz_1e21_V_per_m2": -43.5, "asymmetry": 0.97, "isotope": "79Br", "quadrupole_coupling_size_MHz": 325, "highest_NQR_line_MHz": 186}, "Br4": {"Vzz_1e21_V_per_m2": 62.4, "asymmetry": 0.04, "isotope": "79Br", "quadrupole_coupling_size_MHz": 466, "highest_NQR_line_MHz": 233}, "Br5": {"Vzz_1e21_V_per_m2": 54.9, "asymmetry": 0.94, "isotope": "79Br", "quadrupole_coupling_size_MHz": 410, "highest_NQR_line_MHz": 234}, "Br6": {"Vzz_1e21_V_per_m2": 56.7, "asymmetry": 0.18, "isotope": "79Br", "quadrupole_coupling_size_MHz": 423, "highest_NQR_line_MHz": 213}}}, "ground_state": {"method": "r²SCAN+rVV10", "program": "dft", "energy_above_hull_meV_per_atom": 63, "magnetic_order": "none"}, "notes_on_the_results": {"notes": ["By Löwdin's projections in the DFT code, Au1's d orbitals hold 9.43 electrons, and dxy + dx²−y² − (dxz + dyz)/2 − dz² is +0.19, with z along the axis of Vzz; Au2's d orbitals hold 9.44 electrons, and dxy + dx²−y² − (dxz + dyz)/2 − dz² is +0.24, with z along the axis of Vzz. These counts move charge from anions to cations, so they compare only between sites with like neighbours, and to about 0.03 electron. A positive imbalance makes Vzz more positive, but uneven p orbitals, which aren't counted, often outweigh it.", "The gradient at Au1 and Au2 is less sure than the known error says. Those of linear gold(I) were 11 to 38% too small, and those of square-planar gold(III) up to 1.9 mm/s off, most of all where the measured one is near zero.", "At I1, I2, Br1, Br2, Br3, Br4, Br5 and Br6, a coarser mesh of k-points may change the gradient by up to a quarter, or by 0.04 × 10²¹ V/m² where it is small.", "Where the asymmetry is near 1, Vzz's sign and axis say little.", "The remaining notes are on the crystal's structure and ground state.", "The crystal's relaxation moved far from the starting structure.", "The ground state's bands, in r²SCAN+rVV10, touch or overlap only slightly, and that functional can close a real gap.", "Spin–orbit coupling takes the ground state's density of states at the Fermi level from 0.09 to 0.12 per eV per atom."]}, "run_times": {"this_property": ["r²SCAN+rVV10 single point with electric field gradients (10 atoms, 1,300 k-points): 2.1 min on 16 vCPUs (Intel Xeon).", "r²SCAN+rVV10 single point with electric field gradients on a coarser k-mesh as a check (10 atoms, 630 k-points): 40 s on 16 vCPUs (Intel Xeon).", "r²SCAN+rVV10 single point (10 atoms, 288 k-points): 47 s on 16 vCPUs (Intel Xeon).", "Together these used 57 vCPU-minutes."]}}